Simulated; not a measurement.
{"material": "amorphous SiO₂/largely crystalline HfO₂ with an oxide layer of 75% Sc and 25% Ba", "family": "dipole layers between amorphous silica and largely crystalline hafnia", "design": {"dopant": "Ba", "codopant": "Sc", "share": 75}, "added_cations_1e14_per_cm2": {"Ba": 1.81, "Sc": 5.44}, "method": "Learned potentials made this structure. NEP89 quenched the two films, and PET-MAD relaxed them, and then, with every mass set to 25 u, melted the middle of the stack at 5000 K, held it at 3200 K for 4.5 ps, cooled it to 1400 K in 9 ps and then to 100 K, and relaxed it. r²SCAN at 500 eV (PAW, Γ point, dipole correction) then relaxed it for up to 12 steps, towards 0.12 eV/Å. Atoms tagged 0 stayed where the potentials put them, and those tagged 2 moved as one body. The undoped stacks' and crystalline oxides' values were calculated beforehand in the DFT code, with the same PAW files. A threshold shift is the vacuum step of a blank, which is the same stack with a layer of HfO₂, less this stack's.", "check_against_measurements": "This method missed its check: for six elements, differences between mean shifts were 0.32 V off, where 0.25 was allowed and predicting no change gives 0.44. That supports a large change's direction, and not its size. The other quantities are unchecked. No measured shift was compared for Ba. Measured with Sc alone, in other stacks: −0.05 V for a whole film of its oxide, with fixed charge taken out (Adachi et al., ECS Transactions 11(4), 157, 2007).", "limits": "There is no silicon channel, gate metal or fixed charge, and the layer was put at the interface by hand. The potentials have no explicit long-range electrostatics. PET-MAD's energies favour large dipoles more than r²SCAN's do, so it probably exaggerates differences between layers. The slab's free faces can set its gap. The melt's height is fixed by an assumed volume for each oxide, which the added thickness mostly repeats.", "note": "This is one small glass. Its step scatters from glass to glass by 0.6 to 1.2 V, depending on the layer, so only the mean of many is a prediction. A state's shares are as the DFT code divides it among the atoms, and another division would give other shares.", "zero_of_the_shifts": "The blank only adds HfO₂ to HfO₂, which should shift nothing, yet its vacuum step lies 0.26 ± 0.05 V from that of the stack with no layer, for an unknown cause. So the zero of these shifts is unsure by about that much, and those from the blank were mostly more negative than the measured ones.", "threshold_shift_of_all_cells_V": {"mean": -0.555, "standard_error": 0.081, "cells": 128, "mean_from_the_stack_with_no_layer": -0.291}, "r2SCAN": {"vacuum_step_hafnia_less_silica_eV": -0.255, "slab_gap_eV": 4.345, "highest_filled_state_shares": {"Si": 0.0, "O": 0.95, "Hf": 0.04, "Sc": 0.0, "Ba": 0.0}, "lowest_empty_state_shares": {"Si": 0.17, "O": 0.63, "Hf": 0.05, "Sc": 0.03, "Ba": 0.13}, "threshold_shift_V": -1.577, "largest_force_left_eV_per_angstrom": 0.058, "dopants": {"Ba": {"effective_coordination_number": 3.73, "oxygen_bond_angstrom": 2.664, "share_of_its_oxygens_on_Si": 1.0, "share_of_its_oxygens_on_Hf": 0.38}, "Sc": {"effective_coordination_number": 5.05, "oxygen_bond_angstrom": 2.077, "share_of_its_oxygens_on_Si": 0.54, "share_of_its_oxygens_on_Hf": 0.62}}, "Si_O_Si_bridges": 38, "oxygens_on_one_Si": 20, "O_O_bonds": 0}, "structure_from_the_learned_potentials": {"cell_angstrom": [10.5, 10.5, 29.0], "elements": "Si O O O O Si O Si O O O O O O O O Si O O O O Si Si O Si Si Si Si O O O O O O O O O Si O O O Si Si O O O Si O Si Si Si Si O O Si O O O O O O O Si Si O O Si Si O Si O O Hf O O O Hf O O Hf O Hf Hf Hf O O O Hf Hf Hf O O O O O O O O O O O Hf O Hf Hf O O O Hf Hf O Hf O Hf O O O O O Hf Hf O O O O O Hf O O O O Hf Hf O Hf O O O O O O O Hf Hf Sc O Sc O Sc O Ba Sc O Sc O O O O O Sc O Ba O", "tags": "1111100110011010000000000111011101111111110010011001101101101011000000012121111111212112121212121221222211211111112122222122211122122111222212221111111111111111111", "positions_angstrom": [[3.335, 10.457, 14.036], [8.061, 3.201, 9.846], [9.81, 2.032, 14.313], [2.803, 8.948, 14.287], [4.018, 10.49, 10.361], [8.188, 0.898, 6.825], [1.486, 5.811, 5.176], [2.683, 9.987, 11.128], [9.61, 6.561, 11.081], [5.612, 6.841, 7.173], [10.018, 4.666, 8.436], [7.406, 5.048, 11.567], [9.264, 1.661, 11.694], [2.063, 1.444, 7.796], [8.724, 8.977, 10.512], [3.98, 1.221, 5.848], [5.26, 0.381, 6.418], [0.76, 6.857, 7.492], [5.217, 0.581, 8.019], [10.128, 4.132, 5.929], [8.543, 2.496, 7.152], [6.962, 6.324, 7.971], [1.515, 7.2, 6.086], [6.756, 0.891, 6.013], [4.861, 9.972, 9.127], [0.303, 5.473, 11.148], [9.498, 2.633, 10.406], [8.632, 1.809, 13.203], [9.312, 0.175, 5.851], [4.711, 5.747, 15.9], [8.186, 8.032, 13.062], [10.378, 3.882, 11.067], [3.102, 7.544, 6.299], [0.194, 8.46, 12.404], [2.71, 0.384, 12.521], [2.724, 8.416, 11.527], [6.259, 9.4, 9.744], [4.716, 4.396, 16.801], [1.511, 10.434, 10.072], [10.36, 1.764, 9.297], [6.499, 5.467, 9.254], [7.504, 4.602, 13.119], [1.259, 4.335, 5.89], [4.125, 8.691, 8.434], [1.387, 5.682, 9.85], [7.865, 5.227, 7.106], [2.407, 1.551, 6.166], [7.92, 0.48, 13.791], [1.051, 7.774, 16.376], [0.943, 5.465, 8.313], [9.067, 4.085, 7.185], [7.767, 9.148, 9.195], [7.51, 2.984, 13.157], [0.387, 9.993, 7.715], [9.254, 8.047, 11.784], [0.968, 4.41, 18.173], [1.448, 0.438, 5.47], [8.86, 5.155, 13.76], [6.038, 4.456, 17.781], [7.754, 7.709, 8.404], [4.444, 3.101, 15.959], [8.077, 10.421, 8.17], [6.799, 4.195, 10.32], [5.03, 6.251, 14.343], [0.643, 8.482, 5.533], [5.111, 9.277, 6.094], [0.287, 9.986, 6.092], [4.492, 8.036, 6.977], [2.027, 2.975, 5.432], [0.948, 0.635, 8.717], [1.867, 4.512, 7.393], [3.695, 6.285, 13.42], [8.403, 9.744, 22.285], [8.568, 4.476, 18.243], [4.523, 9.738, 23.771], [5.959, 2.811, 19.799], [10.038, 0.917, 19.661], [6.15, 5.242, 13.777], [3.492, 1.36, 18.12], [1.81, 7.582, 13.22], [8.661, 6.221, 20.098], [4.74, 7.979, 19.695], [0.569, 0.983, 23.382], [2.294, 10.038, 18.17], [7.288, 0.996, 22.002], [3.186, 7.99, 18.423], [0.337, 7.405, 14.936], [5.82, 0.99, 23.396], [7.47, 6.268, 18.183], [3.16, 6.228, 22.291], [5.932, 9.707, 19.831], [1.714, 9.73, 23.81], [0.694, 6.245, 20.011], [4.523, 6.232, 23.773], [3.455, 6.133, 20.169], [1.715, 6.228, 23.81], [0.977, 1.197, 18.129], [6.968, 6.244, 23.824], [1.718, 2.729, 23.809], [5.522, 7.764, 14.687], [4.573, 4.488, 21.808], [0.571, 7.981, 23.387], [4.569, 0.986, 21.81], [0.57, 4.481, 23.385], [2.043, 2.813, 18.686], [4.975, 0.036, 14.258], [4.526, 2.74, 23.765], [5.97, 6.233, 19.737], [7.443, 2.721, 18.29], [10.011, 7.911, 19.646], [2.437, 6.913, 16.319], [4.831, 1.021, 19.69], [3.932, 9.827, 16.804], [10.022, 4.524, 19.695], [9.816, 0.995, 21.798], [3.432, 2.827, 20.192], [9.82, 7.989, 21.803], [4.573, 7.98, 21.813], [9.773, 9.744, 23.756], [5.82, 4.49, 23.398], [8.406, 6.244, 22.291], [6.059, 0.992, 18.0], [7.291, 7.992, 22.005], [6.969, 2.742, 23.818], [6.966, 9.742, 23.815], [1.184, 9.354, 16.625], [4.86, 4.557, 19.771], [8.656, 9.818, 20.125], [2.042, 0.981, 21.994], [9.774, 6.239, 23.764], [8.665, 2.618, 20.045], [8.404, 2.745, 22.287], [3.159, 9.732, 22.292], [3.418, 9.927, 20.067], [7.304, 9.709, 18.313], [0.686, 9.586, 19.519], [9.818, 4.492, 21.802], [2.046, 7.979, 22.001], [7.29, 4.497, 22.007], [2.042, 4.48, 21.996], [0.662, 2.733, 20.108], [9.776, 2.74, 23.758], [5.822, 7.988, 23.4], [3.158, 2.732, 22.287], [4.241, 7.957, 16.514], [5.868, 7.959, 17.888], [4.649, 1.118, 16.26], [2.831, 1.145, 14.998], [6.72, 9.443, 14.305], [0.364, 7.21, 17.749], [4.061, 5.83, 10.814], [2.057, 6.166, 18.498], [8.469, 8.057, 18.314], [8.865, 6.823, 14.727], [7.529, 2.449, 16.298], [5.348, 3.672, 10.631], [7.385, 9.846, 16.145], [8.716, 0.878, 18.034], [3.581, 4.518, 18.034], [8.639, 1.024, 15.871], [7.818, 6.454, 16.254], [1.577, 2.881, 13.632], [1.293, 5.685, 12.408]]}, "structure_after_r2SCAN": {"cell_angstrom": [10.5, 10.5, 29.0], "elements": "Si O O O O Si O Si O O O O O O O O Si O O O O Si Si O Si Si Si Si O O O O O O O O O Si O O O Si Si O O O Si O Si Si Si Si O O Si O O O O O O O Si Si O O Si Si O Si O O Hf O O O Hf O O Hf O Hf Hf Hf O O O Hf Hf Hf O O O O O O O O O O O Hf O Hf Hf O O O Hf Hf O Hf O Hf O O O O O Hf Hf O O O O O Hf O O O O Hf Hf O Hf O O O O O O O Hf Hf Sc O Sc O Sc O Ba Sc O Sc O O O O O Sc O Ba O", "tags": "1111100110011010000000000111011101111111110010011001101101101011000000012121111111212112121212121221222211211111112122222122211122122111222212221111111111111111111", "positions_angstrom": [[3.259, 10.512, 13.942], [8.086, 3.229, 9.762], [9.699, 2.071, 14.218], [2.856, 8.955, 14.25], [4.007, 10.499, 10.345], [8.188, 0.898, 6.825], [1.486, 5.811, 5.176], [2.66, 9.969, 11.085], [9.613, 6.571, 11.007], [5.612, 6.841, 7.173], [10.018, 4.666, 8.436], [7.387, 5.064, 11.49], [9.246, 1.643, 11.572], [2.063, 1.444, 7.796], [8.772, 9.017, 10.436], [3.98, 1.221, 5.848], [5.26, 0.381, 6.418], [0.76, 6.857, 7.492], [5.217, 0.581, 8.019], [10.128, 4.132, 5.929], [8.543, 2.496, 7.152], [6.962, 6.324, 7.971], [1.515, 7.2, 6.086], [6.756, 0.891, 6.013], [4.861, 9.972, 9.127], [0.288, 5.473, 11.129], [9.515, 2.655, 10.34], [8.594, 1.813, 13.05], [9.312, 0.175, 5.851], [4.589, 5.9, 15.708], [8.199, 8.052, 12.914], [10.362, 3.897, 11.036], [3.102, 7.544, 6.299], [0.254, 8.496, 12.245], [2.621, 0.351, 12.456], [2.756, 8.394, 11.456], [6.262, 9.401, 9.738], [4.532, 4.522, 16.56], [1.493, 10.402, 10.038], [10.382, 1.795, 9.236], [6.473, 5.463, 9.224], [7.473, 4.584, 13.033], [1.259, 4.335, 5.89], [4.125, 8.691, 8.434], [1.394, 5.673, 9.846], [7.865, 5.227, 7.106], [2.407, 1.551, 6.166], [7.872, 0.479, 13.584], [0.896, 7.897, 16.134], [0.943, 5.465, 8.313], [9.067, 4.085, 7.185], [7.766, 9.154, 9.176], [7.452, 2.972, 12.995], [0.387, 9.993, 7.715], [9.302, 8.077, 11.683], [0.784, 4.54, 17.873], [1.448, 0.438, 5.47], [8.831, 5.113, 13.69], [5.854, 4.536, 17.527], [7.754, 7.709, 8.404], [4.193, 3.264, 15.674], [8.077, 10.421, 8.17], [6.811, 4.177, 10.257], [5.015, 6.314, 14.164], [0.643, 8.482, 5.533], [5.111, 9.277, 6.094], [0.287, 9.986, 6.092], [4.492, 8.036, 6.977], [2.027, 2.975, 5.432], [0.948, 0.635, 8.717], [1.867, 4.512, 7.393], [3.687, 6.312, 13.236], [8.231, 9.902, 22.008], [8.384, 4.625, 17.977], [4.351, 9.895, 23.494], [5.8, 2.954, 19.563], [9.884, 1.061, 19.393], [6.117, 5.249, 13.673], [3.345, 1.54, 17.862], [1.82, 7.598, 13.138], [8.492, 6.372, 19.823], [4.55, 8.115, 19.4], [0.397, 1.14, 23.105], [2.158, 10.203, 17.897], [7.116, 1.153, 21.725], [2.994, 8.118, 18.112], [0.188, 7.525, 14.707], [5.648, 1.148, 23.119], [7.286, 6.432, 17.942], [2.988, 6.386, 22.014], [5.744, 9.839, 19.585], [1.542, 9.888, 23.533], [0.525, 6.379, 19.74], [4.351, 6.389, 23.496], [3.279, 6.287, 19.884], [1.543, 6.385, 23.533], [0.817, 1.355, 17.842], [6.796, 6.401, 23.547], [1.546, 2.886, 23.532], [5.486, 7.838, 14.427], [4.401, 4.645, 21.531], [0.399, 8.138, 23.11], [4.397, 1.143, 21.533], [0.398, 4.638, 23.109], [1.874, 2.96, 18.436], [4.899, 0.144, 14.128], [4.354, 2.897, 23.488], [5.79, 6.367, 19.468], [7.267, 2.868, 18.042], [9.849, 8.062, 19.382], [2.252, 6.981, 16.016], [4.662, 1.168, 19.439], [3.888, 9.984, 16.665], [9.841, 4.666, 19.418], [9.644, 1.152, 21.521], [3.264, 2.989, 19.926], [9.648, 8.146, 21.526], [4.401, 8.137, 21.536], [9.601, 9.901, 23.479], [5.648, 4.648, 23.121], [8.234, 6.401, 22.014], [5.915, 1.138, 17.786], [7.119, 8.149, 21.728], [6.797, 2.899, 23.541], [6.794, 9.899, 23.538], [1.093, 9.471, 16.35], [4.691, 4.69, 19.513], [8.49, 9.969, 19.853], [1.87, 1.138, 21.717], [9.602, 6.396, 23.487], [8.509, 2.777, 19.772], [8.232, 2.902, 22.01], [2.987, 9.889, 22.016], [3.236, 10.073, 19.78], [7.126, 9.836, 18.085], [0.518, 9.74, 19.229], [9.646, 4.65, 21.525], [1.874, 8.136, 21.724], [7.118, 4.654, 21.73], [1.87, 4.637, 21.719], [0.501, 2.882, 19.847], [9.604, 2.898, 23.481], [5.65, 8.145, 23.123], [2.986, 2.889, 22.011], [4.041, 8.124, 16.19], [5.7, 8.091, 17.627], [4.598, 1.271, 16.054], [2.727, 1.18, 14.905], [6.627, 9.518, 14.111], [0.188, 7.355, 17.49], [4.055, 5.735, 10.721], [1.891, 6.299, 18.25], [8.305, 8.198, 18.056], [8.758, 6.852, 14.547], [7.29, 2.526, 16.047], [5.378, 3.602, 10.528], [7.232, 9.957, 15.946], [8.555, 1.024, 17.79], [3.398, 4.662, 17.773], [8.472, 1.111, 15.687], [7.616, 6.584, 16.012], [1.46, 3.223, 14.097], [1.242, 5.694, 12.411]]}, "run_times": ["melt and quench of 2 cells with the learned potential PET-MAD, 64 runs (163 atoms): 2,089 to 5,390 s each on 4 vCPUs (AMD EPYC, Intel Xeon).", "r²SCAN relaxation, 128 runs (163 atoms): 116 to 1,160 s each on 16 vCPUs (AMD EPYC, Intel Xeon).", "HSE06 single point, 4 runs (163 atoms): 442 to 1,558 s each on 16 vCPUs (AMD EPYC, Intel Xeon)."]}